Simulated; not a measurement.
{"formula": "Ti3ON", "space_group": "R3c", "property": "relaxed structure and formation energy", "method": {"name": "r²SCAN", "program": "dft", "known_error": "On compounds other than oxides and halides in our tests, it missed measured formation enthalpies by 0.06 eV per atom and volumes by 1.6% on average. Its competing phases and elements may have used one too. Put on one zero, their energies agreed within 0.13 meV per atom in nine of ten, but about one magnetic run in fifty ended in another state."}, "notes": ["A learned potential took the relaxation's first steps, and DFT finished it. No distortion of lower symmetry was looked for, except any that an order of spins or orbitals brings, so the crystal may be unstable against one.", "The hull is built from a list of measured and predicted phases of these elements, in the same method. Most of those were relaxed by a learned potential and then loosely by DFT, which in a few left the potential's cell as it was.", "In our tests the cohesive energies of 22 transition metals missed by 0.4 eV per atom on average, and a compound carries its elements' errors in proportion.", "The states at the Fermi level are averaged over about 0.1 eV.", "The formation energy is relative to ω-Ti (lower in r²SCAN than its usual form), O₂ molecules and N₂ molecules.", "Our list of phases has no other structure of this formula, so none was compared."], "structure": {"cell": {"a": 5.161, "c": 14.45}, "sites": [["Ti", "18b", 0.0033, 0.3291, 0], ["O", "6a", 0, 0, 0.0903], ["N", "6a", 0, 0, 0.4115]], "relaxed_in": "r²SCAN", "before_relaxation": {"source": "a calculated one from the Alexandria database", "space_group": "R3c", "cell": {"a": 5.179, "c": 14.598}, "sites": [["Ti", "18b", 0.0038, 0.3284, 0], ["O", "6a", 0, 0, 0.0903], ["N", "6a", 0, 0, 0.4115]]}}, "values": {"formation_energy_eV_per_atom": -1.946, "energy_above_hull_meV_per_atom": 51, "cohesive_energy_eV_per_atom": 6.28, "band_gap_eV": 0.0, "states_at_fermi_level_per_eV_per_atom": 0.58, "unenhanced_sommerfeld_coefficient_mJ_per_K2_per_mol_of_atoms": 1.37, "density_g_per_cm3": 5.19, "volume_Å3_per_atom": 11.11, "magnetic_order": "none", "dimensions_of_bonding": 3, "is_polar": true, "nearest_neighbours_Å": {"Ti–N": 2.06, "Ti–O": 2.07}, "neighbours": {"Ti": "2 N at 2.06 and 2.12 Å, 2 O at 2.07 and 2.14 Å and 12 Ti at 2.93 to 3.03 Å", "O": "6 Ti (3 at 2.07 and 3 at 2.14 Å)", "N": "6 Ti (3 at 2.06 and 3 at 2.12 Å)"}, "lowest_mixture_of_other_formulas": [{"formula": "Ti2N", "space_group": "P4_2/mnm", "share_of_atoms": 0.6, "formation_energy_eV_per_atom": -1.458, "structure_is_from": "the Materials Project"}, {"formula": "TiO", "space_group": "P-62m", "share_of_atoms": 0.4, "formation_energy_eV_per_atom": -2.804, "structure_is_from": "the Materials Project"}], "energy_above_that_mixture_meV_per_atom": 51}, "notes_on_the_results": {"notes": ["Through its 2 O and 2 N, Ti shares edges with 4 Ti, and corners with 12 Ti (Ti–N/O–Ti 90 to 176°).", "No lower state came from starting with parallel or opposed spins."]}, "run_times": {"relaxation_and_ground_state": ["The learned potential PET-MAD, first guess at the structure, which DFT may not use (10 atoms): 13 s on 4 vCPUs (AMD EPYC).", "r²SCAN single point, 8 runs (10 atoms): from 8 s (7×7×7 k-mesh, light settings) to 27 s (7×7×7 k-mesh, spin-polarised, light settings) on 4 vCPUs (AMD EPYC), summing to 2.2 min.", "r²SCAN single point, 5 runs (spin-polarised, light settings): from 11 s (10 atoms, 7×7×7 k-mesh) to 18 s (20 atoms, 200 k-points) on 16 vCPUs (AMD EPYC), summing to 76 s.", "r²SCAN relaxation (10 atoms, 7×7×7 k-mesh, 5 steps): 9 s on 16 vCPUs (AMD EPYC).", "r²SCAN single point with band energies (10 atoms, 432 k-points, bands at 209 k-points): 10 s on 16 vCPUs (AMD EPYC).", "Together these used 35 vCPU-minutes."]}}